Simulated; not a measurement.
{"formula": "Gd2Ge2O7", "space_group": "P4_12_12", "property": "magnetic ground state among collinear orders", "method": {"name": "r²SCAN", "program": "dft", "known_error": "On compounds whose moments are Gd's in our tests, it told rightly whether a magnet has a net moment or is an antiferromagnet in 74 of 88, and gave a net moment to 14 of the 68 antiferromagnets. Its competing phases and elements may have used one too. Put on one zero, their energies agreed within 0.13 meV per atom in nine of ten, but about one magnetic run in fifty ended in another state."}, "notes": ["The moments are spins alone, and a site's is that within a sphere whose radius is about 0.4 of its atom's shortest bond.", "The gap in r²SCAN is typically 20 to 30% too narrow, by our tests."], "caution": "Some of these results are doubtful; see the notes after them.", "structure": {"cell": {"a": 6.889, "c": 12.548}, "sites": [["Gd", "8b", 0.1227, 0.3501, 0.1152], ["Ge", "8b", 0.0985, 0.1549, 0.629], ["O", "4a", 0.8038, 0.8038, 0], ["O", "8b", 0.0276, 0.0756, 0.8752], ["O", "8b", 0.0607, 0.6615, 0.1777], ["O", "8b", 0.143, 0.3105, 0.2959]], "relaxed_in": "r²SCAN", "starting_structure": "a calculated one from the Open Quantum Materials Database"}, "values": {"magnetic_order": "antiferromagnetic", "kind_of_order_is_decided_in_this_method": false, "net_moment_μB_per_formula_unit": 0.0, "site_moments_μB": {"Gd": [6.85, -6.85]}, "list_of_orders": [{"order": "the ground state's order (spins opposed in none of the Gd–Gd pairs at 3.64 Å and all at 3.66 Å)", "energy_meV_per_magnetic_atom": -1.7}, {"order": "spins opposed in all of the Gd–Gd pairs at 3.64 Å and all at 3.66 Å", "energy_meV_per_magnetic_atom": -1.5}, {"order": "spins opposed in 1/4 of the Gd–Gd pairs at 3.64 Å and 3/4 at 3.66 Å", "energy_meV_per_magnetic_atom": -1.3}, {"order": "spins opposed in half of the Gd–Gd pairs at 3.64 Å and 3/4 at 3.66 Å", "energy_meV_per_magnetic_atom": -1.2}, {"order": "parallel spins", "energy_meV_per_magnetic_atom": 0}]}, "ground_state": {"method": "r²SCAN", "program": "dft", "energy_above_hull_meV_per_atom": 0}, "notes_on_the_results": {"notes": ["By their coarse meshes of k-points, the list's energies can be several meV off.", "The magnetic order is undecided, since the lowest states are too close to rank with confidence. One of them has a net moment of 3.5 μB per formula unit, and the values are for another. Spins are parallel out to 3.64 Å, and opposed in all of the Gd–Gd pairs at 3.66 Å and in all at 3.87 Å.", "This is the lowest state found from 30 collinear starts. The list's distances and energies, per Gd, are from rougher runs with fewer k-points, on the structure relaxed from parallel spins. With the full k-points, and relaxed only where that promised a gain, this state lies 1.7 meV per Gd below parallel spins. Relaxing this order promised next to no gain, so its structure is the one to which the parallel start relaxed. In the rougher runs, an opposed order at −1.0 meV per Gd has a gap in r²SCAN that is 0.13 eV wider than parallel spins'. The list leaves out further states, from −1.2 up."]}}